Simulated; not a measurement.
{"formula": "CsCd4As3", "space_group": "R-3m", "property": "Bader charges", "method": {"name": "r²SCAN+rVV10, with Bader's analysis of the density", "program": "our DFT code", "known_error": "In our tests on over 100 crystals, our DFT code's and VASP's mean charges of an element differed by 0.01 e in the median, and by about 0.3 e at most, in perchlorates, where our DFT code's match a calculation with all the electrons."}, "notes": ["Sites are numbered by element in the order of the structure's list, and are given only where an element's atoms differ by 0.05 e or more.", "A Bader charge is not an oxidation state: in a salt it's usually smaller, and in an alloy it also counts how the atoms share the space.", "Our own script averages the atoms' charges, and gives any maximum of the density on a bond between two like atoms of a non-metal or metalloid to those atoms.", "Electrons between the atoms, as in an electride, count as an atom's unless the density has a maximum there."], "caution": "The crystal's structure or ground state is in some doubt; see the notes after the results.", "structure": {"cell": {"a": 4.489, "c": 38.111}, "sites": [["Cs", "3a", 0, 0, 0], ["Cd", "6c", 0, 0, 0.1964], ["Cd", "6c", 0, 0, 0.4164], ["As", "3b", 0, 0, 0.5], ["As", "6c", 0, 0, 0.2659]], "relaxed_in": "r²SCAN+rVV10", "starting_structure": "a calculated one from the Open Quantum Materials Database"}, "values": {"mean_charges_e": {"Cs": 0.73, "Cd": 0.51, "As": -0.93}, "charges_of_unlike_sites_e": {"Cd1": 0.54, "Cd2": 0.48, "As1": -0.98, "As2": -0.9}, "mean_basin_volumes_Å3": {"Cs": 38.0, "Cd": 22.7, "As": 30.9}}, "ground_state": {"method": "r²SCAN+rVV10", "program": "our DFT code", "energy_above_hull_meV_per_atom": 16, "magnetic_order": "none"}, "notes_on_the_results": {"notes": ["The remaining notes are on the crystal's structure and ground state.", "The crystal lies 16 meV per atom above another structure of this formula, a measured one (COD 4326065) in space group P4/mmm.", "The ground state's bands, in r²SCAN+rVV10, touch or overlap only slightly, and that functional can close a real gap."]}, "run_times": {"this_property": ["Our DFT code, r²SCAN+rVV10 single point with Bader charges (8 atoms, 432 k-points): 29 s on 4 vCPUs (Intel Xeon)."]}}